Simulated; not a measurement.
{"formula": "Ag3BiCd2O6", "space_group": "C2/m", "property": "point defect", "of": {"defect": "In on Cd's site"}, "method": {"name": "HSE06 supercell at one k-point, with the atoms held where r²SCAN left them after a search in PBEsol, and corrected for its size", "program": "VASP 6.6.1, with our DFT code for the band gap and the permittivities, and pydefect 0.10.1 for the correction", "known_error": "Twenty donors' levels were 0.13 eV from measured ones on average, but the eight deeper than 0.1 eV were 0.3 off and the worst 1.2; those tests had no host whose gap r²SCAN closes."}, "notes": ["Charges from +1 to −1 were calculated, in a supercell of 48 atoms whose images lie 9.5 Å apart. There, at one mean-value k-point, away from Γ, VASP relaxed eight defect structures with PBEsol, and then, with r²SCAN, the best at each charge that the defect held. A relaxation stops, often at its first step in the second functional, once it is predicted to gain under 4 meV more in the first or 8 meV in the second, and that gain is counted. One that runs out of steps may have up to 50 meV left. The size correction (after Kumagai and Oba) uses a static permittivity of 7.0 to 9.0 by axis, from our DFT code's perturbation theory with r²SCAN. That functional gives this crystal next to no gap, so the permittivity is a rough one, from a coarse k-mesh that avoids the points of high symmetry, and with the response to a field in HSE06.", "The values leave out spin–orbit coupling.", "The remaining notes are on the crystal's structure and ground state.", "r²SCAN puts Cu's and Ag's filled d levels too high, so such a compound's gap is typically 0.8 to 1.5 eV too narrow, and can close."], "caution": "Some of these results are doubtful; see the notes after them.", "values": {"stable_charges": null, "transition_levels": null}, "structure": {"cell": {"a": 5.834, "b": 10.142, "c": 6.689, "beta": 107.87}, "sites": [["Ag", "2a", 0, 0, 0], ["Ag", "4g", 0, 0.3494, 0], ["Bi", "2d", 0, 0.5, 0.5], ["Cd", "4h", 0, 0.1669, 0.5], ["O", "4i", 0.1289, 0, 0.3252], ["O", "8j", 0.0926, 0.3454, 0.325]], "relaxed_in": "r²SCAN", "starting_structure": "a guess, made by putting other elements into another crystal's structure, and relaxing or resizing it with learned potentials"}, "ground_state": {"method": "r²SCAN", "program": "our DFT code", "energy_above_hull_meV_per_atom": 0, "magnetic_order": "none"}, "notes_on_the_results": {"notes": ["VASP then ran HSE06 on two of the defect's structures and on the perfect cell, with the atoms held. Those are the states that were stable in r²SCAN or might become so, and the hybrid hasn't tested any other charge. The valence-band top is the perfect cell's highest level, moved by r²SCAN's step from its k-point to the true top, and the gap of 0.8 eV is HSE06's by our DFT code.", "Its levels in HSE06 aren't settled, since the defect held none of its charges.", "Counting from the valence-band top, the study from r²SCAN's energies, in the same gap, has (0/−1) not settled.", "These further numbers aren't settled. A state at a charge of 0 isn't counted, since some of the charge is in a band. If it is counted, then by HSE06's own states, at 0 and −1, the charge is 0 throughout the gap. The energy of so spread an electron depends on the cell. At its one k-point, the perfect crystal's lowest empty level lies 0.60 eV above the conduction-band bottom, and the electron gains up to 0.17 eV by exchange with itself.", "In r²SCAN the crystal's bands meet or nearly do, so its step to the valence-band top is rough."]}, "run_times": {"this_property": ["Our DFT code, r²SCAN single point (12 atoms, 48 k-points): 8 s on 4 vCPUs (AMD EPYC).", "Our DFT code, HSE06 single point with band energies, 2 runs (12 atoms, 100 k-points, bands at 5 k-points): 2.2 to 2.4 min each on 16 vCPUs (AMD EPYC).", "Our DFT code, HSE06 single point (12 atoms, 100 k-points): 90 s on 16 vCPUs (AMD EPYC).", "Our DFT code, r²SCAN single point with band energies (12 atoms, 100 k-points, bands at 4 k-points): 13 s on 4 vCPUs (AMD EPYC).", "Our DFT code, r²SCAN DFPT permittivity and Born charges with their ground state (12 atoms, 45 k-points): 2.7 min on 16 vCPUs (AMD EPYC).", "Our DFT code, HSE06 DFPT permittivity and Born charges with their ground state (12 atoms, 45 k-points): 27 min on 16 vCPUs (AMD EPYC).", "Our DFT code, r²SCAN DFPT Γ-point phonons with their ground state (12 atoms, 45 k-points): 15 min on 16 vCPUs (AMD EPYC).", "pydefect, finite-size charge corrections, 8 runs: 2 to 3 s each on 4 vCPUs (AMD EPYC), summing to 21 s.", "Its runs, timed or not, include those on the perfect crystal, and the semilocal search for the defect's structures."]}}